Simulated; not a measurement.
{"formula": "AgAlO2", "space_group": "R-3m", "property": "phonon spectrum", "method": {"name": "harmonic phonons by finite displacements in r²SCAN", "program": "The DFT code for the forces and phonopy 4.13 for the interpolation, with our own scripts for the force constants and sums", "known_error": "In our tests of r²SCAN on insulators without moments, the highest optical frequency at Γ, without any longitudinal shift, was typically 1.3% from the measured one (91 crystals) and the entropy at 298 K 1.2% (62), with nine in ten within about 6 and 4%, but one soft polar mode was 30% too low."}, "notes": ["The force constants are from frozen waves at 8 distinct wavevectors, on a superlattice that is at least 11 Å across.", "The LO–TO splitting is from Born charges and ε∞ found by perturbation theory with r²SCAN.", "The optical frequencies at Γ are without the shift of the longitudinal modes.", "The sums over the modes are given whether or not the crystal survives to each temperature, and leave out anharmonicity and thermal expansion.", "An instability between the calculated wavevectors could be missed, as could a weak one to a uniform strain.", "The Debye temperature is that of a Debye spectrum with the same mean frequency, and can lie far from the usual one, which rests on the sound waves.", "The dispersion's lines are in the reciprocal axes of the conventional cell, and run from Γ up to the wave that doubles the primitive cell. A point with * is interpolated, which is least sure for the lowest branches, and can make a real mode imaginary. At ζ = 0 the longitudinal modes have their shift for that direction.", "Wavevectors q are in the reciprocal axes of the conventional cell.", "The remaining notes are on the crystal's structure and ground state.", "r²SCAN puts Cu's and Ag's filled d levels too high, so such a compound's gap is typically 0.8 to 1.5 eV too narrow, and can close."], "values": {"has_imaginary_modes": false, "highest_frequency_cm-1": 820, "optical_frequencies_at_gamma_cm-1": [96, 96, 374, 414, 414, 481, 481, 655, 712], "highest_longitudinal_frequency_at_gamma_cm-1": 820, "frequencies_at_zone_boundary_cm-1": {"q = (0, 0, 3/2)": [48, 48, 57, 57, 196, 296, 421, 421, 477, 477, 740, 807], "q = (1/2, 0, 1/2)": [97, 161, 165, 308, 321, 389, 481, 503, 522, 594, 647, 650], "q = (0, 1/2, 1)": [99, 154, 165, 315, 322, 377, 459, 504, 527, 590, 634, 674]}, "dispersion_cm-1": {"(ζ, 0, 0)": {"ζ = 0": [0, 0, 0, 96, 103, 374, 414, 414, 481, 638, 655, 712], "ζ = 3/8*": [92, 133, 153, 289, 329, 398, 457, 486, 517, 575, 645, 680], "ζ = 3/4": [79, 121, 154, 214, 310, 339, 417, 473, 499, 577, 647, 719], "ζ = 9/8*": [63, 80, 123, 147, 189, 316, 418, 444, 485, 559, 711, 734], "ζ = 3/2": [99, 154, 165, 315, 322, 377, 459, 504, 527, 590, 634, 674]}, "(ζ, ζ, 0)": {"ζ = 0": [0, 0, 0, 96, 103, 374, 414, 414, 481, 638, 655, 712], "ζ = 1/6*": [89, 100, 131, 264, 351, 367, 450, 455, 487, 620, 621, 693], "ζ = 1/4": [116, 143, 150, 313, 383, 445, 470, 478, 491, 591, 637, 654], "ζ = 1/3*": [139, 141, 159, 303, 440, 462, 479, 489, 489, 570, 627, 650], "ζ = 1/2": [99, 154, 165, 315, 322, 377, 459, 504, 527, 590, 634, 674]}, "(0, 0, ζ)": {"ζ = 0": [0, 0, 0, 96, 96, 381, 414, 414, 481, 481, 712, 820], "ζ = 3/8*": [12, 12, 61, 92, 92, 372, 415, 415, 481, 481, 716, 818], "ζ = 3/4*": [24, 24, 82, 82, 119, 348, 417, 417, 479, 479, 726, 814], "ζ = 9/8*": [37, 37, 69, 69, 170, 316, 420, 420, 478, 478, 735, 809], "ζ = 3/2": [48, 48, 57, 57, 196, 296, 421, 421, 477, 477, 740, 807]}}, "density_of_states": {"bin_width_cm-1": 50, "percent_of_modes": [0, 7, 11, 9, 1, 3, 9, 4, 10, 15, 5, 7, 9, 6, 3, 0, 0]}, "mean_frequency_cm-1": 391, "mean_frequency_by_element_cm-1": {"Ag": 139, "Al": 416, "O": 504}, "debye_temperature_of_the_mean_frequency_K": 750, "widest_gap_cm-1": 0, "zero_point_energy_meV_per_atom": 72.7, "vibrational_free_energy_meV_per_atom": {"50 K": 73, "100 K": 71, "200 K": 63, "298 K": 48, "600 K": -31, "1000 K": -192}, "vibrational_entropy_J_per_K_mol_atoms": {"50 K": 1.2, "100 K": 4.3, "200 K": 11.2, "298 K": 17.6, "600 K": 32.2, "1000 K": 44.3}, "isochoric_heat_capacity_J_per_K_mol_atoms": {"50 K": 2.7, "100 K": 6.6, "200 K": 13.8, "298 K": 18.2, "600 K": 22.8, "1000 K": 24.1}, "isochoric_specific_heat_at_298_K_J_per_g_K": 0.436, "mean_on_site_force_constant_N_per_m": {"Ag": 160, "Al": 307, "O": 258}, "rms_displacement_along_one_axis_at_298_K_Å": {"Ag": 0.076, "Al": 0.061, "O": 0.066}, "rms_displacement_along_one_axis_at_0_K_Å": {"Ag": 0.037, "Al": 0.042, "O": 0.049}, "rms_displacement_by_axis_at_298_K_Å": {"Ag": {"c": 0.063, "perpendicular to c": 0.082}, "Al": {"c": 0.066, "perpendicular to c": 0.059}, "O": {"c": 0.065, "perpendicular to c": 0.067}}}, "measured": ["Measured: highest zone-centre phonon 711 cm⁻¹ (3-layer polytype, powder, Raman)."], "structure": {"cell": {"a": 2.88, "c": 18.39}, "sites": [["Ag", "3a", 0, 0, 0], ["Al", "3b", 0, 0, 0.5], ["O", "6c", 0, 0, 0.1148]], "relaxed_in": "r²SCAN", "starting_structure": "a calculated one from the Materials Cloud three-dimensional crystals database, as copied in the data set Massive Atomic Diversity"}, "ground_state": {"method": "r²SCAN", "program": "dft", "energy_above_hull_meV_per_atom": 0, "magnetic_order": "none"}, "notes_on_the_results": {"notes": ["The zone's boundary is listed only where a wave doubles the cell. The softest mode there has 53% of its kinetic energy on O and 47% on Al, and moves the atoms mostly perpendicular to c.", "The spectrum has no gap wider than 6 cm⁻¹."]}, "run_times": {"this_property": ["r²SCAN single point, 19 runs: from 9 s (4 atoms, 800 k-points) to 75 s (8 atoms, 400 k-points) on 4 vCPUs (Intel Xeon), summing to 11 min.", "r²SCAN single point, 15 runs (16 atoms, 200 k-points): 15 to 32 s each on 16 vCPUs (Intel Xeon), summing to 5.3 min.", "r²SCAN DFPT permittivity and Born charges with their ground state (4 atoms, 256 k-points, further k-points of its own for the field's response): 8 s on 4 vCPUs (AMD EPYC).", "phonopy, phonon spectrum and thermal properties from given force constants (4 atoms): 2 s on 4 vCPUs (Intel Xeon).", "phonopy, phonon density of states from given force constants (4 atoms): 1 s on 4 vCPUs (Intel Xeon).", "phonopy, phonon dispersion from given force constants (4 atoms): 2 s on 4 vCPUs (Intel Xeon).", "Together these used 2.2 vCPU-hours."]}}